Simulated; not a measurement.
{"formula": "HSO3F", "space_group": "P2_12_12_1", "property": "band gap under pressure", "method": {"name": "r²SCAN+rVV10, from cells of slightly less and more volume with the shape and atoms relaxed, at 0 K", "program": "dft", "known_error": "In our tests of r²SCAN on nine mostly stiff crystals without moments, the gap's dE/d ln V was on average 1.0 eV from the measured one and its dE/dP 7 meV per GPa, though a soft crystal's error per GPa can be many times that."}, "notes": ["Its molecules, chains or layers are only weakly bound to one another, so the modulus, and any slope per GPa, is rough.", "The remaining notes are on the crystal's structure and ground state.", "In a crystal of molecules, the gap in r²SCAN+rVV10 was typically 35 to 45% narrower than by G₀W₀ in our tests."], "values": {"gap_slope_with_pressure_meV_per_GPa": 96.8, "gap_slope_with_log_volume_eV": -1.21, "least_direct_gap_slope_with_log_volume_eV": -1.21, "hydrostatic_bulk_modulus_GPa": 12.6}, "structure": {"cell": {"a": 4.711, "b": 6.502, "c": 9.27}, "sites": [["H", "4a", 0.2068, 0.0633, 0.2979], ["S", "4a", 0.1614, 0.026, 0.5894], ["O", "4a", 0.2102, 0.9408, 0.4494], ["O", "4a", 0.2192, 0.1263, 0.1989], ["O", "4a", 0.2306, 0.2334, 0.6208], ["F", "4a", 0.1624, 0.5028, 0.8823]], "relaxed_in": "r²SCAN+rVV10", "starting_structure": "a measured one from the Crystallography Open Database"}, "ground_state": {"method": "r²SCAN+rVV10", "program": "dft", "energy_above_hull_meV_per_atom": 0, "band_gap_eV": 7.04, "magnetic_order": "none"}, "notes_on_the_results": {"notes": ["With 2% less and more volume (steps of 0.02 in ln V), and the shape and atoms relaxed, the pressure changes by +0.27 and −0.23 GPa, which is a bulk modulus of 12.6 GPa. Each 1% of volume changes a by 0.35%, b by 0.55% and c by 0.10%.", "The r²SCAN+rVV10 gap changes by +26 meV when squeezed and by −23 meV when stretched, so dE/d ln V is −1.21 eV and dE/dP is 96.8 meV per GPa.", "The gap stays direct, so the least direct gap has nearly the same slope.", "The remaining notes are on the crystal's structure and ground state.", "Its volume ends 7% smaller than in the measured structure from which it began. The calculation leaves out thermal and zero-point expansion."]}, "run_times": {"this_property": ["r²SCAN+rVV10 relaxation in a fixed cell, 8 runs (24 atoms, 140 k-points): from 10 s (1 step) to 36 s (5 steps) on 16 vCPUs, summing to 3.0 min.", "r²SCAN+rVV10 single point with band energies, 3 runs (24 atoms, 36 k-points, bands at 44 k-points): 13 to 15 s each on 16 vCPUs (Intel Xeon), summing to 43 s.", "Together these used 60 vCPU-minutes."]}}